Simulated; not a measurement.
{"formula": "SrLaAlO4", "space_group": "I4mm", "property": "large polarons", "method": {"name": "r²SCAN, by Fröhlich's model and Feynman's solution of it, from the band masses, the Born charges and the vibrations at Γ", "program": "dft", "known_error": "In our tests on six simple semiconductors and halides, the electrons' coupling lay within 20% of the value that follows from measurements in five (listed by Devreese, arXiv:cond-mat/0004497) and was half of it in CuCl (whose measured phonon we took from memory), and holes, edges of d or f bands and compounds of Pb, Bi or Po weren't tested."}, "notes": ["Masses are in electron masses, at the polar phonons' energy from each band edge, and α is the Fröhlich coupling. The model leaves out short-range forces, which can trap a carrier whatever its α.", "Here k is in the reciprocal vectors of the cell that is given.", "The remaining notes are on the crystal's structure and ground state.", "The gap in r²SCAN is typically 20 to 30% too narrow, by our tests."], "structure": {"cell": {"a": 3.766, "c": 12.512}, "sites": [["Sr", "2a", 0, 0, 0], ["La", "2a", 0, 0, 0.2838], ["Al", "2a", 0, 0, 0.6365], ["O", "2a", 0, 0, 0.4795], ["O", "2a", 0, 0, 0.8028], ["O", "4b", 0, 0.5, 0.1461]], "relaxed_in": "r²SCAN", "starting_structure": "a calculated one from the Materials Project"}, "values": {"electron_frohlich_coupling": 2.38, "electron_polaron_binding_meV": 166, "electron_polaron_mass_m_e": 1.1, "hole_frohlich_coupling": null, "hole_polaron_binding_meV": null, "hole_polaron_mass_m_e": null, "mean_longitudinal_polar_phonon_meV": 67}, "ground_state": {"method": "r²SCAN", "program": "dft", "energy_above_hull_meV_per_atom": 5, "magnetic_order": "none"}, "notes_on_the_results": {"notes": ["ε∞ is 4.01 and ε₀ is 19.7, and 1/ε∞ − 1/ε₀, as a mean over directions, is 0.199. The longitudinal polar modes that screen most lie between 36 and 88 meV.", "Electrons, at the zone-boundary point k = (0, 0, 1): the conductivity mass is 0.68, and α uses ⟨√m⟩² = 0.69. Summed over the polar modes, α is 2.38, and with a mean phonon of 67 meV the length √(ħ/2mω) is 9.0 Å. The polaron is bound by 166 meV, and its mass is 1.1.", "Holes, at a point near k = (0.26, 0, 0): the conductivity mass is 1.8, and α uses ⟨√m⟩² = 2.0. Summed over the polar modes, α is 4.07, and with a mean phonon of 67 meV the length √(ħ/2mω) is 5.4 Å. The polaron is bound by 288 meV, and its mass is 5.4. By direction and band, the masses run from about 1.2 to 3.8 or more, so one mass stands for them only roughly. So heavy a carrier, with so short a length, may really be a small polaron, which this model doesn't describe. None of these numbers for the holes counts as a value, since in r²SCAN another valley at the zone-boundary point k = (0.5, 0.5, 0), or a flat stretch of the band, lies within 0.05 eV of their edge, and the model leaves that out.", "The remaining notes are on the crystal's structure and ground state.", "The crystal lies 5 meV per atom above another structure of this formula, one from our own calculations in space group C2/m."]}, "run_times": {"this_property": ["r²SCAN DFPT Γ-point phonons, permittivity and Born charges with their ground state (7 atoms, 100 k-points, further k-points of its own for the field's response): 26 s on 4 vCPUs (AMD EPYC).", "r²SCAN single point with band energies, 5 runs (7 atoms, 100 k-points): from 5 s (bands at 1 k-point) to 12 s (bands at 197 k-points) on 4 vCPUs (AMD EPYC), summing to 38 s.", "Together these used 4.3 vCPU-minutes."]}}